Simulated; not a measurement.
{"formula": "GaF3", "space_group": "Cmcm", "property": "lattice thermal conductivity", "of": {"temperature_K": 300}, "method": {"name": "the phonons' Boltzmann equation with three-phonon, four-phonon and isotope scattering, and wave-like tunnelling between branches, on forces from r²SCAN", "program": "The DFT code, phono3py 4.13 and FourPhonon 1.3, with our own scripts for the force constants", "known_error": "In our test of r²SCAN near 300 K on 44 crystals that are bonded in three dimensions, it lay typically 13% above single crystals' measured values and 50% above polycrystals', and one in ten was off by a factor of 2."}, "notes": ["The conductivity is a mean over directions, for the perfect lattice as it is at 0 K, whether or not that survives to this temperature.", "The force constants were fitted to the forces in 58 randomly displaced supercells, with Born charges found by perturbation theory with r²SCAN.", "The strongest bonds set the cubic forces' share, which says little of a loosely held atom.", "The carriers' medians are weighted by the heat that each mode carries, and that of the free path needn't be the product of the other two. These medians follow whichever modes still carry the heat, so more scattering can raise them.", "Branches are counted from the lowest at each wavevector.", "The phonons' mesh has 294 wavevectors, and a listed mode's share of the heat is that of all its equivalent wavevectors together. The modes nearest Γ also stand for the longer waves that the mesh misses, so their shares, and those of the lowest frequencies, depend on the mesh.", "Tunnelling between branches is in the conductivity, and is left out of the shares of the heat and of the medians.", "The grains' walls are taken to scatter every phonon. The values by axis within one grain have the bulk crystal's tunnelling.", "An element's sites are numbered in the order in which the structure lists them.", "Wavevectors q are in the reciprocal axes of the conventional cell.", "The remaining notes are on the crystal's structure and ground state.", "The gap of a halide in r²SCAN is typically 25 to 35% too narrow, by our tests."], "structure": {"cell": {"a": 7.204, "b": 12.325, "c": 7.284}, "sites": [["Ga", "4a", 0, 0, 0], ["Ga", "8d", 0.25, 0.25, 0], ["F", "4c", 0, 0.0413, 0.25], ["F", "8f", 0, 0.2841, 0.0512], ["F", "8g", 0.2098, 0.7163, 0.25], ["F", "16h", 0.1862, 0.104, 0.5468]], "relaxed_in": "r²SCAN", "starting_structure": "a calculated one from the Materials Cloud three-dimensional crystals database, as copied in the data set Massive Atomic Diversity"}, "values": {"conductivity_W_per_m_K": 5.6, "conductivity_by_axis_W_per_m_K": {"a": 5.4, "b": 4.6, "c": 6.9}, "isotopically_pure_conductivity_W_per_m_K": 5.6, "conductivity_in_100_nm_grains_W_per_m_K": 4.3, "conductivity_by_axis_within_one_100_nm_grain_W_per_m_K": {"a": 4.1, "b": 3.6, "c": 5.2}, "frequency_below_which_heat_is_carried_in_100_nm_grains_cm-1": {"50%": 81, "90%": 350}, "percent_of_heat_by_the_lowest_three_branches_in_100_nm_grains": 56, "lattice_thermal_diffusivity_mm2_per_s": 2.3, "isochoric_heat_capacity_MJ_per_m3_K": 2.49, "heat_carriers": {"median_free_path_nm": 24, "median_speed_km_per_s": 2.7, "median_lifetime_ps": 7.2, "percent_of_heat_capacity_that_carries_half_the_heat": 1.3}, "frequency_below_which_heat_is_carried_cm-1": {"50%": 66, "90%": 278}, "percent_of_heat_by_frequency_cm-1": {"0 to 50": 32, "50 to 100": 40, "100 to 150": 11, "150 to 200": 4, "200 to 250": 2, "250 to 300": 2, "300 to 350": 2, "350 to 400": 2, "400 to 450": 1, "over 450": 5}, "percent_of_heat_by_branch": {"1": 26, "2": 24, "3": 15, "4": 4, "5": 3, "6": 2, "7 to 72": 26}, "modes_that_carry_the_most_heat": [{"branch": 2, "at": "q = (1/7, 1/3, 1/7)", "equivalent_wavevectors": 8, "frequency_cm-1": 49, "speed_km_per_s": 4.7, "lifetime_ps": 12, "percent_of_heat": 2.7}, {"branch": 1, "at": "q = (0, 0, 1/7)", "equivalent_wavevectors": 2, "frequency_cm-1": 17, "speed_km_per_s": 2.5, "lifetime_ps": 150, "percent_of_heat": 2.6}, {"branch": 1, "at": "q = (1/7, 0, 0)", "equivalent_wavevectors": 2, "frequency_cm-1": 18, "speed_km_per_s": 2.6, "lifetime_ps": 140, "percent_of_heat": 2.6}, {"branch": 2, "at": "q = (0, 1/3, 1/7)", "equivalent_wavevectors": 4, "frequency_cm-1": 46, "speed_km_per_s": 5.0, "lifetime_ps": 13, "percent_of_heat": 2.0}, {"branch": 2, "at": "q = (0, 0, 1/7)", "equivalent_wavevectors": 2, "frequency_cm-1": 18, "speed_km_per_s": 2.7, "lifetime_ps": 98, "percent_of_heat": 1.9}, {"branch": 1, "at": "q = (1/7, 1/3, 0)", "equivalent_wavevectors": 4, "frequency_cm-1": 30, "speed_km_per_s": 2.5, "lifetime_ps": 46, "percent_of_heat": 1.7}, {"branch": 1, "at": "q = (0, 1/3, 0)", "equivalent_wavevectors": 2, "frequency_cm-1": 24, "speed_km_per_s": 2.6, "lifetime_ps": 58, "percent_of_heat": 1.6}, {"branch": 3, "at": "q = (0, 1/3, 1/7)", "equivalent_wavevectors": 4, "frequency_cm-1": 54, "speed_km_per_s": 5.0, "lifetime_ps": 10, "percent_of_heat": 1.6}], "heat_capacity_weighted_anharmonic_linewidth_percent_of_frequency": 2.2, "cubic_forces_at_classical_thermal_displacements_percent_of_harmonic": 18, "four_phonon_percent_of_heat_carrying_phonons_scattering": 9, "tunnelling_percent_of_conductivity": 10}, "ground_state": {"method": "r²SCAN", "program": "dft", "energy_above_hull_meV_per_atom": 10, "magnetic_order": "none"}, "notes_on_the_results": {"notes": ["The conductivity would be 9% higher without four-phonon scattering, and 1% lower in the relaxation-time approximation.", "Our own correction for the longest sound waves, which phono3py's mesh samples poorly, gives 11% of the conductivity.", "Tunnelling isn't calculated again for the mean values without four-phonon scattering, with one isotope of each element and in grains, but is held at 0.59 W/(m K).", "By the fitted force constants, the lowest optical mode at Γ is 76 cm⁻¹, moving the atoms mostly along a, with 60% of its kinetic energy on Ga (37% on Ga2 and 23% on Ga1) and 40% on F (32% on F4); and the lowest mode of the waves that double the cell, at q = (1/2, 1/2, 0), is 47 cm⁻¹, with 50% of its kinetic energy on Ga (25% on Ga1 and 25% on Ga2) and 50% on F (22% on F4 and 10% on F2).", "A separate calculation of its harmonic spectrum, by frozen waves, found no imaginary mode at its own wavevectors.", "The remaining notes are on the crystal's structure and ground state.", "The crystal lies 10 meV per atom above another structure of this formula, a measured one (COD 8100893) in space group R-3c."]}, "run_times": {"this_property": ["Drawing of randomly displaced supercells: 3 s on 4 vCPUs (AMD EPYC).", "r²SCAN single point, 62 runs: from 7 s (72 atoms, 4 k-points) to 31 s (120 atoms, 2×2×2 k-mesh) on 16 vCPUs (AMD EPYC), summing to 15 min.", "r²SCAN DFPT permittivity and Born charges with their ground state (24 atoms, 36 k-points, further k-points of its own for the field's response): 14 s on 16 vCPUs (AMD EPYC).", "phono3py and FourPhonon, phonon Boltzmann transport with three-phonon scattering and randomly sampled four-phonon processes, after a fit of force constants to given forces (24 atoms, 294 three-phonon q-points): 7.2 min on 16 vCPUs (AMD EPYC).", "Together these used 6.0 vCPU-hours."]}}